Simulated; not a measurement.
{"material": "amorphous SiO₂/largely crystalline HfO₂ with an oxide layer of 50% Ga and 50% Sn, at 3.6×10¹⁴ cations/cm²", "family": "thinner and thicker dipole layers between amorphous silica and largely crystalline hafnia", "design": {"dopant": "Sn", "codopant": "Ga", "share": 50, "cations": 4}, "added_cations_1e14_per_cm2": {"Ga": 1.81, "Sn": 1.81}, "method": "Learned potentials made this structure. NEP89 quenched the two films, and PET-MAD relaxed them, and then, with every mass set to 25 u, melted the middle of the stack at 5000 K, held it at 3200 K for 4.5 ps, cooled it to 1400 K in 9 ps and then to 100 K, and relaxed it. r²SCAN at 500 eV (PAW, Γ point, dipole correction) then relaxed it for up to 12 steps, towards 0.12 eV/Å. Atoms tagged 0 stayed where the potentials put them, and those tagged 2 moved as one body. The undoped stacks' and crystalline oxides' values were calculated beforehand in the DFT code, with the same PAW files. A threshold shift is the vacuum step of a blank, which is the same stack with a layer of HfO₂, less this stack's. The blank's layer has as many cations as this one. What HSE06 adds to the blank is taken from a blank with eight. No cell was tested for whether bonds still join the silica to the hafnia.", "check_against_measurements": "At this dose the method failed its check. With La, Al and Y, mean shifts from the blank were 0.165 V off, where predicting no shift gives 0.166, though the three came out in the measured order. From the stack with no layer, which wasn't the check's zero, they were 0.05 V off. The measured values were interpolated or scaled from other doses, and the other elements and quantities are unchecked at this one. No measured shift was compared for Ga. No measured shift was compared for Sn.", "limits": "There is no silicon channel, gate metal or fixed charge, and the layer was put at the interface by hand. The potentials have no explicit long-range electrostatics. PET-MAD's energies favour large dipoles more than r²SCAN's do, so it probably exaggerates differences between layers. The slab's free faces can set its gap. The melt's height is fixed by an assumed volume for each oxide, which the added thickness mostly repeats.", "note": "This is one small glass. Its step scatters from glass to glass by 0.6 to 1.2 V, depending on the layer, so only the mean of many is a prediction. A state's shares are as the DFT code divides it among the atoms, and another division would give other shares.", "zero_of_the_shifts": "The blank only adds HfO₂ to HfO₂, which should shift nothing, yet its vacuum step lies 0.21 ± 0.05 V from that of the stack with no layer, for an unknown cause. So the zero of these shifts is unsure by about that much, and those from the blank were mostly more negative than the measured ones.", "threshold_shift_of_all_cells_V": {"mean": 0.028, "standard_error": 0.079, "cells": 119, "mean_from_the_stack_with_no_layer": 0.277}, "r2SCAN": {"vacuum_step_hafnia_less_silica_eV": -1.798, "slab_gap_eV": 3.172, "highest_filled_state_shares": {"O": 0.94, "Si": 0.0, "Hf": 0.04, "Sn": 0.0, "Ga": 0.01}, "lowest_empty_state_shares": {"O": 0.54, "Si": 0.03, "Hf": 0.1, "Sn": 0.32, "Ga": 0.0}, "threshold_shift_V": 0.401, "largest_force_left_eV_per_angstrom": 0.097, "dopants": {"Ga": {"effective_coordination_number": 3.4, "oxygen_bond_angstrom": 1.826, "share_of_its_oxygens_on_Si": 0.62, "share_of_its_oxygens_on_Hf": 0.38}, "Sn": {"effective_coordination_number": 4.27, "oxygen_bond_angstrom": 2.006, "share_of_its_oxygens_on_Si": 0.5, "share_of_its_oxygens_on_Hf": 0.7}}, "Si_O_Si_bridges": 43, "oxygens_on_one_Si": 10, "O_O_bonds": 0}, "structure_from_the_learned_potentials": {"cell_angstrom": [10.5, 10.5, 28.0], "elements": "O Si Si Si O O O Si O O O Si Si O Si O Si Si Si O Si O O Si O O O Si Si O O O O O Si O O Si O O Si O O O O Si O O Si O O O O Si O Si O O O Si Si O O Si O O O O O O O O O O O O O O O Hf O O O Hf O O O Hf O O Hf O Hf O O O O Hf O O O Hf O O Hf O O Hf Hf Hf O O O Hf O Hf O O O O O Hf Hf Hf Hf O O O Hf Hf O O Hf O O O Hf Hf Hf O Hf O O O Sn O Ga O O O O O Ga O Sn", "tags": "00111100000110111001000110100110001110100111110011010100111110001101111012212111111212121221211121122221122121122121221212122111122212221121222111111111111", "positions_angstrom": [[3.377, 3.662, 5.964], [4.443, 4.417, 6.947], [7.213, 6.62, 9.099], [4.903, 1.29, 13.645], [7.372, 7.203, 12.37], [1.383, 6.284, 11.722], [4.053, 10.207, 8.412], [3.452, 9.07, 7.409], [10.32, 10.194, 5.777], [0.429, 7.787, 7.06], [9.6, 4.135, 7.275], [3.614, 9.233, 12.273], [4.97, 0.031, 9.685], [0.727, 4.237, 5.32], [4.564, 4.144, 12.582], [4.916, 1.658, 9.843], [0.918, 7.784, 11.437], [1.226, 7.245, 8.409], [0.24, 4.218, 8.394], [2.054, 8.899, 11.922], [5.361, 7.169, 6.892], [0.87, 9.965, 8.232], [9.397, 2.346, 5.286], [8.426, 8.436, 12.466], [0.433, 1.205, 10.294], [4.699, 8.564, 6.505], [8.324, 3.614, 14.902], [9.644, 3.925, 5.688], [10.428, 0.563, 8.907], [6.841, 9.621, 16.882], [9.044, 10.316, 9.234], [4.219, 6.012, 6.825], [7.773, 5.666, 7.919], [6.551, 6.678, 5.9], [1.038, 2.681, 10.648], [4.242, 2.774, 13.39], [10.47, 3.675, 9.87], [0.819, 9.331, 6.732], [8.63, 6.147, 15.188], [2.749, 7.837, 8.247], [1.814, 3.294, 6.166], [8.117, 7.891, 9.526], [5.323, 1.085, 15.224], [3.913, 0.086, 13.187], [5.992, 4.895, 12.772], [3.742, 6.658, 14.025], [6.019, 4.172, 6.555], [0.948, 5.666, 8.505], [7.874, 9.476, 9.872], [6.482, 10.09, 9.359], [9.992, 1.498, 7.654], [9.99, 8.082, 12.2], [1.41, 1.772, 5.756], [4.009, 3.013, 9.771], [2.364, 9.515, 6.281], [7.235, 5.285, 6.41], [3.584, 9.683, 17.077], [2.498, 2.562, 9.98], [0.693, 7.867, 9.827], [9.082, 4.868, 14.182], [7.222, 5.647, 12.003], [4.112, 3.984, 8.472], [5.928, 7.349, 8.42], [10.37, 1.303, 6.072], [7.027, 5.624, 10.385], [1.209, 3.199, 12.143], [1.483, 3.366, 7.764], [7.934, 9.603, 11.479], [4.438, 9.621, 10.925], [8.56, 4.97, 12.63], [4.418, 3.966, 11.006], [8.346, 4.826, 5.293], [1.686, 1.533, 19.061], [3.371, 5.372, 20.896], [10.37, 0.122, 20.893], [8.738, 6.706, 18.892], [6.87, 7.9, 20.706], [5.147, 1.574, 18.973], [3.317, 4.502, 17.029], [3.396, 8.325, 18.612], [1.385, 9.736, 15.62], [8.618, 1.547, 19.053], [6.97, 1.781, 17.027], [10.371, 3.898, 22.282], [1.484, 9.317, 18.502], [8.619, 2.605, 22.653], [6.748, 4.548, 17.05], [1.62, 1.235, 21.176], [1.613, 4.036, 18.932], [5.119, 7.857, 22.661], [3.371, 3.897, 22.279], [8.573, 4.014, 18.776], [5.122, 1.234, 21.176], [4.209, 7.903, 13.05], [1.544, 6.786, 19.122], [0.182, 4.822, 14.199], [3.369, 2.646, 20.692], [10.378, 2.863, 18.604], [5.062, 4.131, 18.787], [1.624, 5.045, 22.713], [3.37, 0.119, 20.89], [8.62, 6.49, 21.193], [1.62, 2.604, 22.646], [3.046, 7.097, 17.062], [1.61, 5.504, 17.534], [8.621, 10.301, 22.71], [10.371, 5.374, 20.9], [6.848, 8.333, 18.651], [10.369, 9.154, 22.288], [1.803, 0.374, 17.172], [5.083, 6.862, 18.841], [5.12, 2.604, 22.648], [10.363, 2.65, 20.695], [8.639, 0.351, 17.338], [5.121, 5.044, 22.711], [10.288, 8.15, 18.559], [10.361, 7.901, 20.707], [8.618, 7.858, 22.668], [0.368, 7.016, 16.842], [6.869, 2.648, 20.693], [8.583, 9.355, 18.973], [8.62, 1.238, 21.178], [6.789, 3.052, 18.613], [5.122, 6.486, 21.189], [6.872, 3.897, 22.281], [10.463, 1.372, 17.205], [5.203, 9.427, 18.884], [4.813, 6.291, 15.174], [5.138, 0.422, 17.262], [3.37, 9.153, 22.285], [6.872, 5.373, 20.898], [1.622, 10.3, 22.707], [8.56, 5.409, 17.287], [5.119, 10.3, 22.708], [1.618, 7.858, 22.66], [8.622, 5.046, 22.714], [5.004, 5.652, 17.135], [3.365, 2.984, 18.596], [6.87, 9.152, 22.287], [10.378, 4.427, 17.132], [1.62, 6.487, 21.19], [6.871, 0.12, 20.893], [3.368, 7.898, 20.704], [7.024, 7.077, 16.983], [8.033, 8.171, 15.633], [6.432, 1.511, 13.07], [1.651, 7.997, 15.807], [2.217, 6.929, 14.485], [8.671, 0.634, 15.361], [8.156, 9.012, 13.942], [3.426, 5.208, 13.161], [3.375, 1.697, 17.034], [1.334, 4.889, 12.82], [9.454, 8.982, 16.757], [7.351, 1.886, 14.826]]}, "structure_after_r2SCAN": {"cell_angstrom": [10.5, 10.5, 28.0], "elements": "O Si Si Si O O O Si O O O Si Si O Si O Si Si Si O Si O O Si O O O Si Si O O O O O Si O O Si O O Si O O O O Si O O Si O O O O Si O Si O O O Si Si O O Si O O O O O O O O O O O O O O O Hf O O O Hf O O O Hf O O Hf O Hf O O O O Hf O O O Hf O O Hf O O Hf Hf Hf O O O Hf O Hf O O O O O Hf Hf Hf Hf O O O Hf Hf O O Hf O O O Hf Hf Hf O Hf O O O Sn O Ga O O O O O Ga O Sn", "tags": "00111100000110111001000110100110001110100111110011010100111110001101111012212111111212121221211121122221122121122121221212122111122212221121222111111111111", "positions_angstrom": [[3.377, 3.662, 5.964], [4.443, 4.417, 6.947], [7.218, 6.631, 9.093], [4.906, 1.34, 13.634], [7.354, 7.265, 12.411], [1.385, 6.315, 11.745], [4.053, 10.207, 8.412], [3.452, 9.07, 7.409], [10.32, 10.194, 5.777], [0.429, 7.787, 7.06], [9.6, 4.135, 7.275], [3.609, 9.268, 12.27], [4.961, 0.048, 9.684], [0.727, 4.237, 5.32], [4.548, 4.205, 12.576], [4.89, 1.672, 9.863], [0.916, 7.809, 11.435], [1.226, 7.245, 8.409], [0.24, 4.218, 8.394], [2.048, 8.928, 11.927], [5.361, 7.169, 6.892], [0.87, 9.965, 8.232], [9.397, 2.346, 5.286], [8.432, 8.484, 12.465], [0.432, 1.213, 10.293], [4.699, 8.564, 6.505], [8.29, 3.73, 14.927], [9.644, 3.925, 5.688], [10.428, 0.563, 8.907], [6.836, 9.775, 16.891], [9.041, 10.324, 9.224], [4.219, 6.012, 6.825], [7.773, 5.666, 7.919], [6.551, 6.678, 5.9], [1.018, 2.694, 10.657], [4.249, 2.823, 13.373], [10.456, 3.68, 9.869], [0.819, 9.331, 6.732], [8.643, 6.26, 15.202], [2.749, 7.837, 8.247], [1.814, 3.294, 6.166], [8.117, 7.907, 9.512], [5.303, 1.178, 15.227], [3.926, 0.124, 13.18], [5.969, 4.966, 12.772], [3.719, 6.707, 14.035], [6.019, 4.172, 6.555], [0.948, 5.666, 8.505], [7.869, 9.49, 9.861], [6.47, 10.1, 9.364], [9.992, 1.498, 7.654], [9.987, 8.107, 12.197], [1.41, 1.772, 5.756], [3.994, 3.035, 9.781], [2.364, 9.515, 6.281], [7.235, 5.285, 6.41], [3.576, 9.856, 17.113], [2.484, 2.594, 10.004], [0.698, 7.874, 9.828], [9.074, 4.965, 14.204], [7.215, 5.711, 12.019], [4.112, 3.984, 8.472], [5.928, 7.349, 8.42], [10.37, 1.303, 6.072], [7.041, 5.667, 10.404], [1.175, 3.228, 12.154], [1.483, 3.366, 7.764], [7.937, 9.633, 11.465], [4.427, 9.643, 10.925], [8.558, 5.048, 12.651], [4.399, 4.01, 11.005], [8.346, 4.826, 5.293], [1.691, 1.714, 19.065], [3.372, 5.577, 20.909], [10.371, 0.326, 20.906], [8.731, 6.894, 18.908], [6.871, 8.105, 20.719], [5.156, 1.758, 18.988], [3.308, 4.667, 17.054], [3.399, 8.501, 18.63], [1.391, 9.872, 15.641], [8.603, 1.739, 19.05], [6.956, 1.944, 17.02], [10.372, 4.103, 22.295], [1.476, 9.501, 18.527], [8.62, 2.81, 22.666], [6.749, 4.708, 17.073], [1.621, 1.44, 21.189], [1.608, 4.217, 18.955], [5.12, 8.062, 22.675], [3.372, 4.102, 22.292], [8.575, 4.202, 18.8], [5.123, 1.439, 21.189], [4.199, 7.94, 13.053], [1.549, 6.961, 19.137], [0.173, 4.891, 14.223], [3.37, 2.851, 20.706], [10.378, 3.042, 18.615], [5.056, 4.31, 18.808], [1.625, 5.25, 22.726], [3.371, 0.324, 20.903], [8.621, 6.695, 21.206], [1.621, 2.809, 22.66], [3.054, 7.27, 17.084], [1.607, 5.668, 17.55], [8.622, 10.506, 22.723], [10.372, 5.579, 20.914], [6.856, 8.512, 18.662], [10.37, 9.359, 22.302], [1.798, 0.536, 17.176], [5.092, 7.046, 18.855], [5.121, 2.808, 22.661], [10.364, 2.855, 20.708], [8.644, 0.522, 17.334], [5.122, 5.249, 22.725], [10.29, 8.332, 18.571], [10.362, 8.106, 20.72], [8.619, 8.063, 22.681], [0.37, 7.187, 16.867], [6.87, 2.853, 20.706], [8.586, 9.548, 18.989], [8.621, 1.443, 21.192], [6.791, 3.226, 18.62], [5.124, 6.691, 21.203], [6.873, 4.102, 22.294], [10.459, 1.537, 17.221], [5.213, 9.61, 18.904], [4.797, 6.365, 15.186], [5.129, 0.585, 17.283], [3.372, 9.358, 22.298], [6.873, 5.578, 20.911], [1.623, 10.505, 22.72], [8.558, 5.579, 17.307], [5.12, 10.505, 22.721], [1.619, 8.063, 22.673], [8.623, 5.251, 22.727], [5.007, 5.808, 17.163], [3.361, 3.159, 18.606], [6.872, 9.357, 22.301], [10.378, 4.59, 17.152], [1.622, 6.692, 21.203], [6.872, 0.325, 20.906], [3.369, 8.103, 20.718], [7.024, 7.235, 16.985], [8.043, 8.317, 15.637], [6.445, 1.55, 13.079], [1.662, 8.134, 15.81], [2.212, 7.004, 14.528], [8.667, 0.764, 15.352], [8.19, 9.107, 13.933], [3.404, 5.252, 13.185], [3.378, 1.862, 17.048], [1.308, 4.91, 12.824], [9.444, 9.136, 16.767], [7.329, 1.997, 14.832]]}, "run_times": ["melt and quench of 2 cells with the learned potential PET-MAD, 64 runs (155 atoms): 1,915 to 4,981 s each on 4 vCPUs (AMD EPYC, Intel Xeon).", "r²SCAN relaxation, 128 runs (155 atoms): 108 to 999 s each on 16 vCPUs (AMD EPYC, Intel Xeon).", "HSE06 single point, 4 runs (155 atoms): 549 to 798 s each on 16 vCPUs (AMD EPYC, Intel Xeon)."]}